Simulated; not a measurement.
{"formula": "RbInH2", "space_group": "Pnma", "property": "Bader charges", "method": {"name": "r²SCAN, with Bader's analysis of the density", "program": "our DFT code", "known_error": "In our tests on over 100 crystals, our DFT code's and VASP's mean charges of an element differed by 0.01 e in the median, and by about 0.3 e at most, in perchlorates, where our DFT code's match a calculation with all the electrons."}, "notes": ["A Bader charge is not an oxidation state: in a salt it's usually smaller, and in an alloy it also counts how the atoms share the space.", "Our own script averages the atoms' charges, and gives any maximum of the density on a bond between two like atoms of a non-metal or metalloid to those atoms.", "The remaining notes are on the crystal's structure and ground state.", "The gap in r²SCAN is typically 20 to 30% too narrow, by our tests."], "caution": "The crystal's structure or ground state is in some doubt; see the notes after the results.", "values": {"mean_charges_e": {"Rb": 0.8, "In": 0.23, "H": -0.52}, "mean_basin_volumes_Å3": {"Rb": 29.6, "In": 30.1, "H": 14.9}}, "structure": {"cell": {"a": 8.303, "b": 5.101, "c": 8.463}, "sites": [["Rb", "4c", 0.1253, 0.25, 0.1358], ["In", "4c", 0.0593, 0.25, 0.551], ["H", "4c", 0.0838, 0.25, 0.7652], ["H", "4c", 0.274, 0.25, 0.4923]], "relaxed_in": "r²SCAN", "starting_structure": "a guess, made by putting other elements into another crystal's structure, and relaxing or resizing it with learned potentials"}, "ground_state": {"method": "r²SCAN", "program": "our DFT code", "energy_above_hull_meV_per_atom": 12, "magnetic_order": "none"}, "notes_on_the_results": {"notes": ["The remaining notes are on the crystal's structure and ground state.", "The crystal's relaxation moved far from the starting structure.", "The crystal lies 12 meV per atom above another structure of this formula, one from OQMD in space group Cmcm."]}, "run_times": {"this_property": ["Our DFT code, r²SCAN single point with Bader charges (16 atoms, 128 k-points): 28 s on 4 vCPUs (Intel Xeon)."]}}